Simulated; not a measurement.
{"formula": "Ca4NF5", "space_group": "Immm", "property": "effective masses", "method": {"name": "r²SCAN without spin–orbit coupling or phonons, as the bare bands' conductivity masses, averaged over each edge's carriers at 300 K", "program": "The DFT code and BoltzTraP2 26.3.1", "known_error": "We have no test on bands as narrow as its holes', whose masses depend strongly on the functional, and whose real carriers often hop as small polarons, while in our tests the electrons' masses of 12 semiconductors were 8% off HSE06's."}, "notes": ["A carrier's mass is the harmonic mean over directions.", "The distance to the next band is the least at one k-point, among the states within 0.1 eV of the edge.", "Values are capped at 50 mₑ. A heavier mass is only rough, and the interpolation's noise can make it far too light.", "The remaining notes are on the crystal's structure and ground state.", "The gap of a halide in r²SCAN is typically 25 to 35% too narrow, by our tests."], "structure": {"cell": {"a": 3.558, "b": 6.419, "c": 13.061}, "sites": [["Ca", "4g", 0, 0.254, 0], ["Ca", "4i", 0, 0, 0.3105], ["N", "2c", 0.5, 0.5, 0], ["F", "2b", 0, 0.5, 0.5], ["F", "8l", 0, 0.2644, 0.175]], "relaxed_in": "r²SCAN", "starting_structure": "a calculated one from the Alexandria database"}, "values": {"electron_mass_mₑ": 0.57, "electron_masses_by_direction_mₑ": {"along a": 0.51, "along b": 0.6, "along c": 0.61}, "electron_density_of_states_mass_mₑ": 0.56, "effective_density_of_conduction_states_at_300_K_per_cm3": 1e+19, "conduction_bottom_at": "Γ", "distance_to_the_next_conduction_band_eV": 0.76, "hole_mass_mₑ": 3.2, "hole_masses_by_direction_mₑ": {"along a": 1.2, "along b": 12, "along c": "over 50"}, "hole_density_of_states_mass_mₑ": 6.3, "effective_density_of_valence_states_at_300_K_per_cm3": 4e+20, "valence_top_at": "Γ", "distance_to_the_next_valence_band_eV": 0.26}, "ground_state": {"method": "r²SCAN", "program": "dft", "energy_above_hull_meV_per_atom": 39, "magnetic_order": "none"}, "notes_on_the_results": {"notes": ["Holes, whose edge lies at Γ: 1.17 mₑ along a, 12.0 along b and 200 along c, with a harmonic mean of 3.19. Their density-of-states mass, with all bands and valleys, is 6.34 mₑ. At the edge's own wavevector, the next band lies 0.37 eV lower. Among the states within 0.1 eV of the edge, that vertical distance falls to about 0.26 eV."]}, "run_times": {"this_property": ["r²SCAN single point with band energies, 2 runs (10 atoms, 60 k-points): 19 s (bands at 77 k-points) and 23 s (bands at 141 k-points) on 4 vCPUs (AMD EPYC).", "r²SCAN single point with band energies, 3 runs (10 atoms, 60 k-points): from 7 s to 12 s (both of those: bands at 320 k-points) on 16 vCPUs (AMD EPYC), summing to 29 s.", "BoltzTraP2, band interpolation and Boltzmann transport (10 atoms, 3 bands, 466 irreducible k-points): 5 s on 4 vCPUs (AMD EPYC).", "Together these used 11 vCPU-minutes."]}}